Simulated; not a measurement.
{"formula": "V2WMoC3", "space_group": "Cm", "property": "plasma frequency and Fermi velocity", "method": {"name": "r²SCAN", "program": "The DFT code and BoltzTraP2 26.3.1", "known_error": "In our tests on 28 metals, its plasma frequencies missed the measured ones by 13% in the median and were mostly too high, most of all in the magnets Fe and FeSn, at 1.7 and 2.6 times the measured."}, "notes": ["BoltzTraP2 interpolated the bands from 791 irreducible k-points. The sums over the Fermi surface are at 300 K, without spin–orbit coupling. The plasma frequency is Drude's, unscreened. All electrons are taken to have one mean free path λ, which isn't calculated. Correlations that make electrons heavier are left out."], "values": {"plasma_frequency_eV": 4.22, "rms_fermi_velocity_1e5_m_per_s": 3.75, "resistivity_times_mean_free_path_1e-16_ohm_m2": 11.1, "lowest_plasma_frequency_eV": 3.52, "highest_plasma_frequency_eV": 5.21, "resistivity_times_mean_free_path_along_best_axis_1e-16_ohm_m2": 7.56, "resistivity_times_mean_free_path_along_worst_axis_1e-16_ohm_m2": 16.4}, "structure": {"cell": {"a": 9.765, "b": 2.971, "c": 5.154, "beta": 99.07}, "sites": [["V", "2a", 0, 0, 0], ["V", "2a", 0.256, 0, 0.7714], ["W", "2a", 0.5015, 0, 0.5131], ["Mo", "2a", 0.7526, 0, 0.2531], ["C", "2a", 0.3764, 0, 0.1269], ["C", "2a", 0.6272, 0, 0.8828], ["C", "2a", 0.8791, 0, 0.6428]], "relaxed_in": "r²SCAN", "starting_structure": "a calculated one from the Open Quantum Materials Database"}, "ground_state": {"method": "r²SCAN", "program": "dft", "energy_above_hull_meV_per_atom": 95, "magnetic_order": "none"}, "notes_on_the_results": {"notes": ["The plasma frequency is 5.21 eV along b, 3.73 at 20° from [101] and 3.52 at 14° from [10−1], with a root mean square of 4.22. On their own k-mesh, these sums have 0.51 states per eV and atom at the Fermi level.", "The resistivity times λ is 7.56 × 10⁻¹⁶ Ω m² along b, 13.2 at 10° from the normal to the bc plane and 16.4 at 10° from c, with a harmonic mean of 11.1."]}, "run_times": {"this_property": ["r²SCAN single point with band energies, 3 runs (7 atoms, 648 k-points): from 8 s (bands at 282 k-points) to 10 s (bands at 320 k-points) on 16 vCPUs (AMD EPYC), summing to 28 s.", "BoltzTraP2, band interpolation and Boltzmann transport, 2 runs (7 atoms, 5 bands): 6 s (282 irreducible k-points) and 6 s (791 irreducible k-points) on 4 vCPUs (AMD EPYC).", "Together these used 8.3 vCPU-minutes."]}}